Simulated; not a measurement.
{"material": "amorphous BeO on 4H-SiC", "family": "amorphous insulators on GaN and silicon carbide", "design": {"channel": "4H-SiC", "host": "Be", "guest": "Be", "share": 0.4, "nitrogen": 0}, "what": "one cell of amorphous BeO", "formula": "Be76O76", "method": "Quenched from the melt with the learned potential PET-MAD, which also gave the vibrations, and relaxed with its cell in r²SCAN (our DFT code). The gap with vibrations is from one snapshot, so its difference from the gap at rest is noisy. A gap is at Γ. It passes over one filled level for every 20 anions, and up to as many empty ones that are spread over fewer than ten atoms. The optical permittivity is from r²SCAN in VASP.", "check_against_measurements": {"summary": "Barriers for holes were compared with 18 photoemission values from three groups, mostly of simple oxides on GaN. A change of insulator within one group's values was 0.63 eV off, against 1.03 eV for predicting no change, but among the metal oxides alone it was hardly better than predicting no change. Barriers for electrons failed the same check (1.6 eV off, no better than no change), and oxynitrides, the interface's own dipole and the other properties are unchecked.", "properties": {"barrier for holes": {"bar": "missed, with an error in a change of 0.63 eV, where 0.5 was allowed and predicting no change gives 1.03", "least_change_taken_as_resolved": "0.65 eV"}}, "failed": {"barrier for electrons": "an error in a change of 1.63 eV, against a bar of 0.50 and 1.60 for predicting no change"}}, "known_limit": "Against 12 measured cases on GaN and SiC, ten of this method's conduction edges were within about 0.8 eV, as often high as low. MgO's was about 3 eV too low, and that of an oxide of Al and Ti 1.5 eV too high. So a change in the barrier for electrons between insulators was no better than predicting none.", "caveats": ["By our own rule, a cell is partly crystallised if its cations' strongest Bragg peak is over half a perfect crystal's. Glassy ones have 0.15 to 0.4 of it, and some lie between.", "The hybrid's gaps of these glasses can miss those of real films by about 2 eV either way. Silica's is 9.9 eV against a measured 8.9 (Afanas'ev and Stesmans, 2000), and MgO's barriers on GaN are 2.3 eV for holes and 0.1 for electrons, against a measured 1.2 and 2.8 (Supardan and colleagues, 2019)."], "quench_ps": 14.7, "partly_crystallised": false, "density_g_cm3": 2.43, "optical_permittivity_zz": 2.662, "gap_ev": {"r2scan": 5.625, "hse06": 6.792, "dielectric_dependent_pbe0": 8.794, "dielectric_dependent_pbe0_with_vibrations": 8.228}, "cations": {"Be": {"anions_around": 3.697, "median_bond_angstrom": 1.624}}, "largest_force_left_ev_angstrom": 0.023, "structure_from_learned_potential": {"lattice_angstrom": [[10.923, 0.0, 0.0], [0.0, 10.923, 0.0], [0.0, 0.0, 10.923]], "sites_fractional": [["O", 0.0338, 0.7571, 0.8391], ["Be", 0.4074, 0.8613, 0.8877], ["O", 0.3346, 0.2726, 0.7175], ["O", 0.9314, 0.396, 0.8216], ["O", 0.9759, 0.8453, 0.1685], ["Be", 0.7208, 0.5016, 0.5493], ["Be", 0.1691, 0.0524, 0.3042], ["O", 0.7461, 0.8648, 0.503], ["O", 0.1547, 0.9471, 0.7834], ["O", 0.8631, 0.1916, 0.6818], ["Be", 0.2023, 0.7243, 0.4913], ["O", 0.6592, 0.1645, 0.1193], ["O", 0.5507, 0.1654, 0.7754], ["Be", 0.626, 0.0405, 0.7861], ["O", 0.1673, 0.7381, 0.0507], ["Be", 0.2197, 0.242, 0.7904], ["Be", 0.6382, 0.909, 0.1865], ["O", 0.0759, 0.3499, 0.3464], ["Be", 0.5503, 0.0616, 0.1164], ["Be", 0.0155, 0.6756, 0.3647], ["Be", 0.9778, 0.071, 0.9838], ["O", 0.4169, 0.7312, 0.9697], ["Be", 0.3613, 0.6661, 0.8288], ["Be", 0.1281, 0.3291, 0.4804], ["Be", 0.9914, 0.2288, 0.6222], ["Be", 0.3639, 0.0945, 0.9597], ["Be", 0.1117, 0.6818, 0.9297], ["O", 0.6634, 0.4051, 0.1957], ["Be", 0.0454, 0.8759, 0.2997], ["O", 0.7367, 0.9882, 0.6977], ["Be", 0.416, 0.745, 0.3882], ["Be", 0.1281, 0.6821, 0.729], ["Be", 0.1278, 0.5987, 0.1046], ["Be", 0.2591, 0.8861, 0.695], ["O", 0.2426, 0.2309, 0.495], ["O", 0.8617, 0.0612, 0.0966], ["O", 0.2864, 0.4763, 0.2836], ["Be", 0.189, 0.499, 0.9241], ["Be", 0.6125, 0.7881, 0.532], ["O", 0.3048, 0.9975, 0.6115], ["O", 0.1742, 0.7805, 0.6189], ["Be", 0.2004, 0.0935, 0.5707], ["Be", 0.9854, 0.0333, 0.4661], ["Be", 0.9177, 0.4955, 0.9338], ["O", 0.093, 0.7858, 0.4143], ["O", 0.9741, 0.9484, 0.5972], ["O", 0.2656, 0.5275, 0.0556], ["O", 0.443, 0.3362, 0.1722], ["O", 0.051, 0.368, 0.5974], ["Be", 0.5443, 0.2644, 0.0809], ["Be", 0.3216, 0.318, 0.5856], ["O", 0.4771, 0.5729, 0.8216], ["Be", 0.8174, 0.8519, 0.3766], ["O", 0.579, 0.5166, 0.5749], ["Be", 0.8844, 0.9571, 0.2033], ["Be", 0.4869, 0.421, 0.5234], ["O", 0.1734, 0.9215, 0.232], ["Be", 0.7144, 0.7426, 0.7621], ["Be", 0.8053, 0.4713, 0.7633], ["Be", 0.0527, 0.4347, 0.736], ["O", 0.6678, 0.7452, 0.9034], ["O", 0.4529, 0.0934, 0.4449], ["O", 0.221, 0.6215, 0.8356], ["O", 0.3339, 0.9611, 0.9493], ["Be", 0.5612, 0.1698, 0.5007], ["Be", 0.5877, 0.5773, 0.4301], ["O", 0.1084, 0.1518, 0.6781], ["O", 0.7284, 0.1162, 0.8875], ["Be", 0.1625, 0.2238, 0.0125], ["O", 0.8895, 0.4868, 0.2573], ["O", 0.4427, 0.1462, 0.0629], ["Be", 0.3525, 0.5012, 0.406], ["Be", 0.8279, 0.0845, 0.7744], ["O", 0.6227, 0.5532, 0.0003], ["Be", 0.9665, 0.5084, 0.5775], ["Be", 0.7489, 0.6418, 0.9712], ["Be", 0.354, 0.2143, 0.1672], ["Be", 0.8475, 0.5793, 0.3688], ["Be", 0.2874, 0.8459, 0.2671], ["O", 0.1482, 0.3693, 0.8432], ["O", 0.8334, 0.4831, 0.6226], ["O", 0.0979, 0.6026, 0.2502], ["O", 0.5343, 0.9137, 0.5788], ["Be", 0.5377, 0.6517, 0.9369], ["O", 0.8412, 0.5949, 0.8601], ["Be", 0.6872, 0.4316, 0.0531], ["Be", 0.5791, 0.4645, 0.8877], ["O", 0.369, 0.8859, 0.3812], ["O", 0.8777, 0.7172, 0.3347], ["O", 0.9417, 0.1739, 0.4779], ["O", 0.6887, 0.1178, 0.5059], ["Be", 0.0162, 0.3107, 0.8895], ["Be", 0.8579, 0.5376, 0.1299], ["O", 0.604, 0.7241, 0.6751], ["Be", 0.4121, 0.9697, 0.5245], ["Be", 0.856, 0.7597, 0.1928], ["O", 0.0869, 0.9661, 0.9965], ["O", 0.5056, 0.282, 0.5636], ["Be", 0.5357, 0.4125, 0.2526], ["Be", 0.9255, 0.679, 0.7756], ["O", 0.1339, 0.0173, 0.4571], ["O", 0.3412, 0.4432, 0.5346], ["O", 0.5469, 0.7151, 0.4255], ["O", 0.6637, 0.4618, 0.7773], ["Be", 0.3358, 0.1672, 0.4097], ["Be", 0.8134, 0.1665, 0.5526], ["O", 0.2427, 0.1577, 0.9137], ["O", 0.987, 0.5567, 0.4439], ["Be", 0.8381, 0.8835, 0.6296], ["O", 0.5295, 0.9819, 0.2313], ["O", 0.3137, 0.1188, 0.2788], ["O", 0.4991, 0.4721, 0.3744], ["Be", 0.4671, 0.239, 0.6964], ["Be", 0.1049, 0.8669, 0.1016], ["O", 0.3022, 0.6533, 0.4258], ["O", 0.76, 0.8745, 0.2371], ["O", 0.819, 0.6659, 0.0963], ["Be", 0.2486, 0.6142, 0.2851], ["Be", 0.7908, 0.3808, 0.2531], ["O", 0.0531, 0.549, 0.9849], ["Be", 0.133, 0.2678, 0.2408], ["Be", 0.3077, 0.4248, 0.1546], ["Be", 0.9661, 0.2192, 0.3389], ["O", 0.9296, 0.9571, 0.3529], ["Be", 0.0894, 0.88, 0.5328], ["O", 0.8442, 0.2518, 0.2689], ["Be", 0.0441, 0.0274, 0.7211], ["Be", 0.0386, 0.9, 0.8654], ["O", 0.0698, 0.1467, 0.2623], ["Be", 0.6358, 0.2274, 0.8695], ["Be", 0.5094, 0.8384, 0.7065], ["Be", 0.4306, 0.0093, 0.3235], ["O", 0.2232, 0.286, 0.1288], ["O", 0.6393, 0.9515, 0.0455], ["O", 0.9455, 0.0189, 0.8364], ["O", 0.8392, 0.7668, 0.7072], ["O", 0.5961, 0.3313, 0.9617], ["Be", 0.5746, 0.5658, 0.709], ["Be", 0.0254, 0.4841, 0.3191], ["O", 0.0255, 0.2105, 0.9833], ["O", 0.7258, 0.5391, 0.4161], ["Be", 0.7938, 0.1718, 0.1704], ["O", 0.3292, 0.7214, 0.2141], ["Be", 0.203, 0.0015, 0.9092], ["Be", 0.7321, 0.0667, 0.0216], ["O", 0.544, 0.9234, 0.8293], ["O", 0.3714, 0.8011, 0.7547], ["Be", 0.6226, 0.8719, 0.9328], ["Be", 0.6726, 0.9826, 0.5627], ["O", 0.8319, 0.437, 0.0361], ["O", 0.0333, 0.5782, 0.6938], ["Be", 0.3126, 0.6933, 0.0707]]}, "structure_after_r2scan": {"lattice_angstrom": [[10.853, 0.083, 0.2], [0.083, 10.897, -0.096], [0.2, -0.096, 10.989]], "sites_fractional": [["O", 0.0325, 0.7595, 0.8406], ["Be", 0.4063, 0.8634, 0.8859], ["O", 0.3397, 0.2784, 0.7143], ["O", 0.9349, 0.3956, 0.8181], ["O", 0.9765, 0.8459, 0.1689], ["Be", 0.7244, 0.4855, 0.5461], ["Be", 0.1675, 0.052, 0.3066], ["O", 0.7484, 0.8597, 0.5065], ["O", 0.1528, 0.9494, 0.7836], ["O", 0.8537, 0.194, 0.6843], ["Be", 0.2027, 0.7224, 0.4892], ["O", 0.6545, 0.1678, 0.1232], ["O", 0.551, 0.1681, 0.7721], ["Be", 0.6231, 0.0412, 0.7868], ["O", 0.1689, 0.7406, 0.0467], ["Be", 0.2393, 0.2591, 0.8079], ["Be", 0.6417, 0.909, 0.184], ["O", 0.0777, 0.3497, 0.3468], ["Be", 0.5495, 0.0603, 0.1165], ["Be", 0.0174, 0.6755, 0.3621], ["Be", 0.9744, 0.0763, 0.9873], ["O", 0.4168, 0.7369, 0.9674], ["Be", 0.3611, 0.6667, 0.8265], ["Be", 0.1239, 0.3247, 0.4774], ["Be", 0.9852, 0.2282, 0.6241], ["Be", 0.3643, 0.0928, 0.96], ["Be", 0.11, 0.6841, 0.9289], ["O", 0.6627, 0.4131, 0.1958], ["Be", 0.0451, 0.876, 0.2986], ["O", 0.7361, 0.9876, 0.699], ["Be", 0.4242, 0.7441, 0.3972], ["Be", 0.1314, 0.6824, 0.7275], ["Be", 0.1312, 0.5961, 0.1016], ["Be", 0.2587, 0.8871, 0.6936], ["O", 0.2416, 0.2319, 0.4969], ["O", 0.8599, 0.0672, 0.1013], ["O", 0.2903, 0.4768, 0.2821], ["Be", 0.1884, 0.499, 0.9233], ["Be", 0.6183, 0.7836, 0.5341], ["O", 0.3025, 0.999, 0.6115], ["O", 0.1759, 0.7806, 0.617], ["Be", 0.1959, 0.0933, 0.571], ["Be", 0.9845, 0.0336, 0.4678], ["Be", 0.9177, 0.4985, 0.9302], ["O", 0.0941, 0.7847, 0.4131], ["O", 0.9723, 0.9469, 0.5972], ["O", 0.2582, 0.5135, 0.0522], ["O", 0.443, 0.3317, 0.1732], ["O", 0.0514, 0.368, 0.5965], ["Be", 0.5417, 0.2624, 0.0784], ["Be", 0.3097, 0.3237, 0.5882], ["O", 0.4773, 0.5729, 0.8213], ["Be", 0.8176, 0.8523, 0.3781], ["O", 0.583, 0.5126, 0.573], ["Be", 0.8832, 0.9599, 0.2052], ["Be", 0.4867, 0.4188, 0.5209], ["O", 0.1749, 0.921, 0.2319], ["Be", 0.716, 0.7383, 0.7616], ["Be", 0.807, 0.4712, 0.7612], ["Be", 0.0545, 0.4352, 0.7326], ["O", 0.6662, 0.7449, 0.9027], ["O", 0.4546, 0.0911, 0.4441], ["O", 0.222, 0.6221, 0.8333], ["O", 0.3278, 0.9613, 0.9501], ["Be", 0.5656, 0.1664, 0.4935], ["Be", 0.5927, 0.5676, 0.4298], ["O", 0.0966, 0.1471, 0.6707], ["O", 0.7234, 0.1178, 0.8905], ["Be", 0.1609, 0.2226, 0.0177], ["O", 0.8967, 0.4873, 0.2508], ["O", 0.443, 0.1416, 0.0608], ["Be", 0.3519, 0.5017, 0.4053], ["Be", 0.8242, 0.0858, 0.7765], ["O", 0.6205, 0.5545, 0.9994], ["Be", 0.9703, 0.5101, 0.5755], ["Be", 0.7474, 0.6428, 0.9724], ["Be", 0.3534, 0.21, 0.1696], ["Be", 0.8526, 0.5757, 0.3671], ["Be", 0.2877, 0.8435, 0.2708], ["O", 0.1514, 0.3734, 0.8435], ["O", 0.8351, 0.4862, 0.6206], ["O", 0.1024, 0.6036, 0.2475], ["O", 0.5344, 0.9122, 0.5814], ["Be", 0.5378, 0.6534, 0.9347], ["O", 0.8407, 0.5956, 0.8574], ["Be", 0.6881, 0.4348, 0.0555], ["Be", 0.5809, 0.4629, 0.8896], ["O", 0.3716, 0.8813, 0.3815], ["O", 0.8761, 0.7152, 0.3343], ["O", 0.9376, 0.1746, 0.4796], ["O", 0.691, 0.1097, 0.5056], ["Be", 0.0179, 0.3123, 0.8894], ["Be", 0.8598, 0.5357, 0.1271], ["O", 0.6073, 0.7222, 0.6756], ["Be", 0.4153, 0.9726, 0.5286], ["Be", 0.8558, 0.7591, 0.1927], ["O", 0.0838, 0.9703, 0.9974], ["O", 0.5158, 0.2822, 0.5575], ["Be", 0.5321, 0.4116, 0.2505], ["Be", 0.9277, 0.6801, 0.7754], ["O", 0.1342, 0.0169, 0.4558], ["O", 0.3396, 0.4445, 0.5347], ["O", 0.5563, 0.7086, 0.428], ["O", 0.6649, 0.4573, 0.7756], ["Be", 0.3378, 0.1676, 0.4111], ["Be", 0.8089, 0.1655, 0.5563], ["O", 0.2479, 0.1637, 0.9148], ["O", 0.9879, 0.5572, 0.4413], ["Be", 0.8394, 0.8815, 0.631], ["O", 0.5272, 0.9788, 0.2279], ["O", 0.3135, 0.1178, 0.2824], ["O", 0.4996, 0.4701, 0.3755], ["Be", 0.4743, 0.2432, 0.6893], ["Be", 0.1054, 0.8697, 0.0999], ["O", 0.3079, 0.6536, 0.4224], ["O", 0.7602, 0.8772, 0.2404], ["O", 0.8162, 0.666, 0.0968], ["Be", 0.2531, 0.6145, 0.2793], ["Be", 0.7786, 0.3976, 0.2785], ["O", 0.0497, 0.5547, 0.9833], ["Be", 0.1287, 0.2625, 0.2426], ["Be", 0.3038, 0.4206, 0.153], ["Be", 0.9544, 0.2159, 0.3408], ["O", 0.9288, 0.9574, 0.3556], ["Be", 0.0898, 0.8805, 0.5312], ["O", 0.832, 0.259, 0.2807], ["Be", 0.0402, 0.0272, 0.7214], ["Be", 0.0359, 0.9026, 0.867], ["O", 0.064, 0.1435, 0.2636], ["Be", 0.634, 0.2295, 0.8668], ["Be", 0.5106, 0.8376, 0.7072], ["Be", 0.43, 0.0053, 0.3247], ["O", 0.2223, 0.279, 0.1328], ["O", 0.6456, 0.9517, 0.0448], ["O", 0.941, 0.021, 0.8395], ["O", 0.8419, 0.7654, 0.7069], ["O", 0.593, 0.3319, 0.9621], ["Be", 0.577, 0.5608, 0.7088], ["Be", 0.03, 0.483, 0.3145], ["O", 0.0252, 0.2148, 0.9847], ["O", 0.7337, 0.5078, 0.4071], ["Be", 0.7865, 0.1818, 0.1771], ["O", 0.3281, 0.7215, 0.208], ["Be", 0.2002, 0.0033, 0.9071], ["Be", 0.7326, 0.0713, 0.0241], ["O", 0.5425, 0.9247, 0.8321], ["O", 0.3713, 0.8025, 0.7541], ["Be", 0.6229, 0.874, 0.9322], ["Be", 0.6739, 0.9793, 0.5662], ["O", 0.832, 0.4387, 0.0306], ["O", 0.037, 0.5791, 0.6918], ["Be", 0.3128, 0.7135, 0.0682]]}, "run_times": ["r²SCAN and HSE06 on the channel's crystal in our DFT code (8 atoms): 8 s on 16 vCPUs (Intel Xeon).", "melt, quench and vibrations of the glass with PET-MAD, 6 runs (152 atoms): 3,662 to 5,825 s each on 4 vCPUs (AMD EPYC).", "r²SCAN relaxation of the glass in our DFT code, 6 runs (152 atoms): 61 to 230 s each on 16 vCPUs (AMD EPYC, Intel Xeon).", "levels of the glass in our DFT code, once with HSE06 and twice with dielectric-dependent PBE0, 6 runs (152 atoms): 126 to 235 s each on 16 vCPUs (AMD EPYC, Intel Xeon).", "melt and quench of the insulator on the channel with PET-MAD, 10 runs (322 atoms): 1,888 to 2,488 s each on 16 vCPUs (AMD EPYC).", "r²SCAN relaxation of the stack in our DFT code, 10 runs (418 atoms): 136 to 324 s each on 16 vCPUs (AMD EPYC)."]}